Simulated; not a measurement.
{"series": "Pb on In's site in different crystals", "what_changes": "the host, in order of its band gap", "about": "These values are gathered from the members' own records, and the series may have further members that aren't given here. A pair of members is compared in the methods that have both. The methods disagree on it if two put it in opposite orders, each by more than any stated margin, and it's otherwise too close to tell if one is within that margin. Signs are counted likewise. A percentage is null where the mean size is within the margin. Agreement between methods doesn't show that they're right.", "quantities": [{"quantity": "the donor level, at which it stops being positive, in eV below the conduction-band bottom", "methods_and_checks": ["Each member is one guest atom in a supercell at one k-point, corrected for the cell's size, and usually by a larger cell in r²SCAN, which in narrow gaps has four. With VASP its structures were searched for in PBEsol and relaxed in r²SCAN, with rVV10 where that is named. The hybrids HSE06 and DD-RSH-CAM, in our DFT code, start mainly from those and from each other's, and r²SCAN's levels are set against HSE06's band edges, so the three aren't independent. Spin–orbit coupling is left out. Where an element has several sites, members may be on different ones. A value that isn't settled is left out, and the members' own records have further doubts. On 104 measured levels r²SCAN was 14% of the gap off on average, which passed our mark. It missed on 3d metals on a site and in Ge. On 105 measured levels HSE06 was 13% of the gap off on average, which passed our mark. It missed on 3d metals on a site, on interstitials and in Ge. On 98 measured levels DD-RSH-CAM was 16% of the gap off on average, which passed our mark. It missed on 3d metals on a site, on interstitials, in Ge, on single acceptors, on interstitial hydrogen and on 3d metals. The tests of the method as it's run here weren't blind: the calculation, and our rules for which values count, were refined after results on those cases had been seen, though nothing was fitted to them. In earlier blind tests against measurement, all three passed our mark on hydrogen and missed it on single donors, and r²SCAN passed it on 3d metals and missed it on single acceptors. A level in the gap is never negative, so the tally of signs says nothing here."], "members": [{"member": "InN (P6_3mc)", "note": "A hydrogen-like model gives it in each method.", "r²SCAN": 0.01, "HSE06": 0.0, "DD-RSH-CAM": 0.0}, {"member": "InSb (F-43m)", "note": "A hydrogen-like model gives it in each method.", "r²SCAN+rVV10": 0.0, "HSE06": 0.0, "DD-RSH-CAM": 0.0}, {"member": "InAs (F-43m)", "note": "A hydrogen-like model gives it in each method.", "r²SCAN+rVV10": 0.0, "HSE06": 0.0, "DD-RSH-CAM": 0.0}, {"member": "In3AlAs4 (P-43m)", "note": "A hydrogen-like model gives it in each method.", "r²SCAN+rVV10": 0.0, "HSE06": 0.0, "DD-RSH-CAM": 0.0}, {"member": "In2O3 (Ia-3)", "note": "A hydrogen-like model gives it in HSE06 and DD-RSH-CAM. It isn't settled in r²SCAN.", "HSE06": 0.03, "DD-RSH-CAM": 0.03}, {"member": "ZnInGaO4 (R3m)", "note": "It is (+1/−1) in HSE06 and DD-RSH-CAM. It isn't settled in r²SCAN.", "HSE06": 0.36, "DD-RSH-CAM": 0.64}, {"member": "InAl3As4 (P-43m)", "r²SCAN": 0.7, "HSE06": 0.63, "DD-RSH-CAM": 0.62}, {"member": "InAlP2 (P-4m2)", "r²SCAN": 0.83, "HSE06": 0.76, "DD-RSH-CAM": 0.75}, {"member": "InAl3P4 (P-43m)", "note": "It isn't settled in r²SCAN.", "HSE06": 0.59, "DD-RSH-CAM": 0.59}, {"member": "InAl7N8 (Cm)", "r²SCAN": 1.07, "HSE06": 1.03, "DD-RSH-CAM": 1.12}], "agreement": {"margin": 0.05, "all methods": {"on_each_member's_sign": {"agree": 5, "disagree": 0, "too_close_to_tell": 5}, "on_each_pair's_order": {"agree": 32, "disagree": 0, "too_close_to_tell": 13}}, "DD-RSH-CAM against HSE06": {"on_each_member's_sign": {"agree": 5, "disagree": 0, "too_close_to_tell": 5}, "on_each_pair's_order": {"agree": 32, "disagree": 0, "too_close_to_tell": 13}, "mean_difference": 0.035, "mean_absolute_difference_as_percent_of_the_mean_size": 11.5, "mean_absolute_difference_in_changes_between_members_as_percent_of_their_mean_size": 16.7}, "r²SCAN against HSE06": {"on_each_member's_sign": {"agree": 3, "disagree": 0, "too_close_to_tell": 1}, "on_each_pair's_order": {"agree": 6, "disagree": 0}, "mean_difference": 0.0475, "mean_absolute_difference_as_percent_of_the_mean_size": 7.9, "mean_absolute_difference_in_changes_between_members_as_percent_of_their_mean_size": 6.5}, "r²SCAN+rVV10 against HSE06": {"on_each_member's_sign": {"agree": 0, "disagree": 0, "too_close_to_tell": 3}, "on_each_pair's_order": {"agree": 0, "disagree": 0, "too_close_to_tell": 3}, "mean_difference": 0.0, "mean_absolute_difference_as_percent_of_the_mean_size": null, "mean_absolute_difference_in_changes_between_members_as_percent_of_their_mean_size": null}}}, {"quantity": "the acceptor level, at which it turns negative, in eV above the valence-band top", "methods_and_checks": ["Each member is one guest atom in a supercell at one k-point, corrected for the cell's size, and usually by a larger cell in r²SCAN, which in narrow gaps has four. With VASP its structures were searched for in PBEsol and relaxed in r²SCAN, with rVV10 where that is named. The hybrids HSE06 and DD-RSH-CAM, in our DFT code, start mainly from those and from each other's, and r²SCAN's levels are set against HSE06's band edges, so the three aren't independent. Spin–orbit coupling is left out. Where an element has several sites, members may be on different ones. A value that isn't settled is left out, and the members' own records have further doubts. On 104 measured levels r²SCAN was 14% of the gap off on average, which passed our mark. It missed on 3d metals on a site and in Ge. On 105 measured levels HSE06 was 13% of the gap off on average, which passed our mark. It missed on 3d metals on a site, on interstitials and in Ge. On 98 measured levels DD-RSH-CAM was 16% of the gap off on average, which passed our mark. It missed on 3d metals on a site, on interstitials, in Ge, on single acceptors, on interstitial hydrogen and on 3d metals. The tests of the method as it's run here weren't blind: the calculation, and our rules for which values count, were refined after results on those cases had been seen, though nothing was fitted to them. In earlier blind tests against measurement, all three passed our mark on hydrogen and missed it on single donors, and r²SCAN passed it on 3d metals and missed it on single acceptors. A level in the gap is never negative, so the tally of signs says nothing here."], "members": [{"member": "InN (P6_3mc)", "note": "None is counted, though there may be one, in each method."}, {"member": "InSb (F-43m)", "note": "None was found in each method."}, {"member": "InAs (F-43m)", "note": "None was found in each method."}, {"member": "In3AlAs4 (P-43m)", "note": "None was found in each method."}, {"member": "InP (F-43m)", "note": "None is counted, though there may be one, in each method."}, {"member": "In2O3 (Ia-3)", "note": "None is counted, though there may be one, in each method."}, {"member": "ZnInGaO4 (R3m)", "note": "It is (+1/−1) in HSE06 and DD-RSH-CAM. It isn't settled in r²SCAN.", "HSE06": 2.69, "DD-RSH-CAM": 3.84}, {"member": "InAl3As4 (P-43m)", "r²SCAN": 1.87, "HSE06": 1.88, "DD-RSH-CAM": 1.98}, {"member": "InAlP2 (P-4m2)", "r²SCAN": 1.85, "HSE06": 1.85, "DD-RSH-CAM": 1.96}, {"member": "InAl3P4 (P-43m)", "note": "None is counted, though there may be one, in r²SCAN.", "HSE06": 2.22, "DD-RSH-CAM": 2.35}, {"member": "InAl7N8 (Cm)", "r²SCAN": 3.77, "HSE06": 3.67, "DD-RSH-CAM": 4.28}], "agreement": {"margin": 0.05, "all methods": {"on_each_member's_sign": {"agree": 5, "disagree": 0}, "on_each_pair's_order": {"agree": 9, "disagree": 0, "too_close_to_tell": 1}}, "DD-RSH-CAM against HSE06": {"on_each_member's_sign": {"agree": 5, "disagree": 0}, "on_each_pair's_order": {"agree": 9, "disagree": 0, "too_close_to_tell": 1}, "mean_difference": 0.42, "mean_absolute_difference_as_percent_of_the_mean_size": 17.1, "mean_absolute_difference_in_changes_between_members_as_percent_of_their_mean_size": 58.4}, "r²SCAN against HSE06": {"on_each_member's_sign": {"agree": 3, "disagree": 0}, "on_each_pair's_order": {"agree": 2, "disagree": 0, "too_close_to_tell": 1}, "mean_difference": 0.03, "mean_absolute_difference_as_percent_of_the_mean_size": 1.5, "mean_absolute_difference_in_changes_between_members_as_percent_of_their_mean_size": 6.0}}}, {"quantity": "formation energy from the elements at 0 K, with the Fermi level in mid-gap, in eV", "methods_and_checks": ["The guest comes from its element at 0 K, and any atom that it replaces returns to its own, so no compound limits their chemical potentials. The Fermi level is in the middle of HSE06's gap, and each method has its own lowest charge there. The elements have r²SCAN's structures and magnetic orders in each method, but for weak moments and moves worth under 0.05 eV, and any change that r²SCAN found in a larger supercell is added in each. Unless it's noted otherwise, the r²SCAN and rev-vdW-DF2 values are VASP's, shifted by our DFT code's difference from it on single points in r²SCAN. The HSE06 value comes from the same code and supercells as its levels, with no dispersion forces. The rev-vdW-DF2 value comes from single points in VASP on r²SCAN's structures and spins, at each charge within 0.5 eV of the lowest in r²SCAN. HSE06's and rev-vdW-DF2's formation energies haven't been checked against measurements."], "members": [{"member": "InN (P6_3mc)", "r²SCAN": 0.69, "HSE06": 0.72, "rev-vdW-DF2": 0.61}, {"member": "InSb (F-43m)", "r²SCAN+rVV10": 0.75, "HSE06": 0.79, "rev-vdW-DF2": 0.68}, {"member": "InAs (F-43m)", "r²SCAN+rVV10": 0.84, "HSE06": 0.81, "rev-vdW-DF2": 0.72}, {"member": "In3AlAs4 (P-43m)", "r²SCAN+rVV10": 1.04, "HSE06": 1.02, "rev-vdW-DF2": 0.93}, {"member": "InP (F-43m)", "r²SCAN+rVV10": 1.3, "rev-vdW-DF2": 1.22}, {"member": "In2O3 (Ia-3)", "r²SCAN": 1.21, "HSE06": 1.24, "rev-vdW-DF2": 1.0}, {"member": "ZnInGaO4 (R3m)", "HSE06": 1.68}, {"member": "InAl3As4 (P-43m)", "r²SCAN": 1.39, "HSE06": 1.38, "rev-vdW-DF2": 1.29}, {"member": "InAlP2 (P-4m2)", "r²SCAN": 1.58, "HSE06": 1.58, "rev-vdW-DF2": 1.51}, {"member": "InAl3P4 (P-43m)", "r²SCAN": 1.44, "HSE06": 1.44, "rev-vdW-DF2": 1.36}, {"member": "InAl7N8 (Cm)", "r²SCAN": 2.38, "HSE06": 2.4, "rev-vdW-DF2": 2.27}], "agreement": {"margin": 0.1, "all methods": {"on_each_member's_sign": {"agree": 10, "disagree": 0}, "on_each_pair's_order": {"agree": 34, "disagree": 0, "too_close_to_tell": 5}}, "rev-vdW-DF2 against HSE06": {"on_each_member's_sign": {"agree": 9, "disagree": 0}, "on_each_pair's_order": {"agree": 31, "disagree": 0, "too_close_to_tell": 5}, "mean_difference": -0.112, "mean_absolute_difference_as_percent_of_the_mean_size": 8.9, "mean_absolute_difference_in_changes_between_members_as_percent_of_their_mean_size": 8.3}, "r²SCAN against HSE06": {"on_each_member's_sign": {"agree": 6, "disagree": 0}, "on_each_pair's_order": {"agree": 14, "disagree": 0, "too_close_to_tell": 1}, "mean_difference": -0.0117, "mean_absolute_difference_as_percent_of_the_mean_size": 1.0, "mean_absolute_difference_in_changes_between_members_as_percent_of_their_mean_size": 3.3}, "r²SCAN+rVV10 against HSE06": {"on_each_member's_sign": {"agree": 3, "disagree": 0}, "on_each_pair's_order": {"agree": 2, "disagree": 0, "too_close_to_tell": 1}, "mean_difference": 0.00333, "mean_absolute_difference_as_percent_of_the_mean_size": 3.4, "mean_absolute_difference_in_changes_between_members_as_percent_of_their_mean_size": 30.4}}}]}